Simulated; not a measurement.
{"material": "amorphous SiO₂/largely crystalline HfO₂ with an oxide layer of 75% Ga and 25% Sm", "family": "dipole layers between amorphous silica and largely crystalline hafnia", "design": {"dopant": "Ga", "codopant": "Sm", "share": 25}, "added_cations_1e14_per_cm2": {"Ga": 5.44, "Sm": 1.81}, "method": "Learned potentials made this structure. NEP89 quenched the two films, and PET-MAD relaxed them, and then, with every mass set to 25 u, melted the middle of the stack at 5000 K, held it at 3200 K for 4.5 ps, cooled it to 1400 K in 9 ps and then to 100 K, and relaxed it. r²SCAN in our DFT code at 500 eV (PAW, Γ point, dipole correction) then relaxed it for up to 12 steps, towards 0.12 eV/Å. Atoms tagged 0 stayed where the potentials put them, and those tagged 2 moved as one body. The undoped stacks' and crystalline oxides' values were calculated beforehand in our DFT code, with the same PAW files. A threshold shift is the vacuum step of a blank, which is the same stack with a layer of HfO₂, less this stack's. The learned potential is poor for open 4f shells, so it melted Y in place of Sm, and only the DFT relaxation tells the two apart. There Sm is trivalent, with its 4f electrons held in the core, so their levels are left out of the gap.", "check_against_measurements": "This method missed its check: for six elements, differences between mean shifts were 0.32 V off, where 0.25 was allowed and predicting no change gives 0.44. That supports a large change's direction, and not its size. The other quantities are unchecked. No measured shift was compared for Ga. No measured shift was compared for Sm.", "limits": "There is no silicon channel, gate metal or fixed charge, and the layer was put at the interface by hand. The potentials have no explicit long-range electrostatics. PET-MAD's energies favour large dipoles more than r²SCAN's do, so it probably exaggerates differences between layers. The slab's free faces can set its gap. The melt's height is fixed by an assumed volume for each oxide, which the added thickness mostly repeats.", "note": "This is one small glass. Its step scatters from glass to glass by 0.6 to 1.2 V, depending on the layer, so only the mean of many is a prediction. A state's shares are as our DFT code divides it among the atoms, and another division would give other shares.", "caution": "Some of these results are doubtful; see the notes after them.", "zero_of_the_shifts": "The blank only adds HfO₂ to HfO₂, which should shift nothing, yet its vacuum step lies 0.26 ± 0.05 V from that of the stack with no layer, for an unknown cause. So the zero of these shifts is unsure by about that much, and those from the blank were mostly more negative than the measured ones. This layer's mean shift is negative from the blank and positive from the stack with no layer, so the calculation doesn't show which way it moves a threshold.", "threshold_shift_of_all_cells_V": {"mean": -0.118, "standard_error": 0.086, "cells": 127, "mean_from_the_stack_with_no_layer": 0.145}, "r2SCAN": {"vacuum_step_hafnia_less_silica_eV": -2.161, "slab_gap_eV": 4.054, "highest_filled_state_shares": {"O": 0.95, "Si": 0.04, "Hf": 0.0, "Ga": 0.0, "Sm": 0.01}, "lowest_empty_state_shares": {"O": 0.56, "Si": 0.03, "Hf": 0.14, "Ga": 0.26, "Sm": 0.01}, "threshold_shift_V": 0.733, "largest_force_left_eV_per_angstrom": 0.098, "dopants": {"Ga": {"effective_coordination_number": 4.16, "oxygen_bond_angstrom": 1.879, "share_of_its_oxygens_on_Si": 0.29, "share_of_its_oxygens_on_Hf": 0.67}, "Sm": {"effective_coordination_number": 4.84, "oxygen_bond_angstrom": 2.296, "share_of_its_oxygens_on_Si": 0.8, "share_of_its_oxygens_on_Hf": 0.3}}, "Si_O_Si_bridges": 41, "oxygens_on_one_Si": 14, "O_O_bonds": 0}, "structure_from_the_learned_potentials": {"cell_angstrom": [10.5, 10.5, 29.0], "elements": "O Si Si Si O O O Si O O O Si Si O Si O Si Si Si O Si O O Si O O O Si Si O O O O O Si O O Si O O Si O O O O Si O O Si O O O O Si O Si O O O Si Si O O Si O O O O O O O O O O O O O O O Hf O O O Hf O O O Hf O O Hf O Hf O O O O Hf O O O Hf O O Hf O O Hf Hf Hf O O O Hf O Hf O O O O O Hf Hf Hf Hf O O O Hf Hf O O Hf O O O Hf Hf Hf O Hf O O O O Ga O O Sm Sm O O O O Ga O O Ga Ga Ga O O Ga O", "tags": "00111100000110111001000110100110001110100111110011010100111110001101111012212111111212121221211121122221122121122121221212122111122212221121222111111111111111111111", "positions_angstrom": [[3.377, 3.662, 6.023], [4.443, 4.417, 7.007], [7.347, 6.79, 9.051], [3.85, 8.467, 12.509], [7.657, 4.622, 13.263], [0.859, 5.878, 11.754], [4.053, 10.207, 8.471], [3.452, 9.07, 7.468], [10.32, 10.194, 5.836], [0.429, 7.787, 7.119], [9.6, 4.135, 7.334], [1.651, 4.509, 11.867], [4.913, 10.173, 9.942], [0.727, 4.237, 5.379], [6.638, 4.592, 16.134], [4.784, 1.147, 10.622], [0.995, 7.474, 11.471], [1.226, 7.245, 8.468], [0.24, 4.218, 8.453], [6.858, 4.337, 17.77], [5.361, 7.169, 6.951], [0.87, 9.965, 8.291], [9.397, 2.346, 5.345], [8.907, 8.551, 12.841], [0.547, 1.407, 10.2], [4.699, 8.564, 6.564], [7.977, 8.936, 11.566], [9.644, 3.925, 5.747], [10.428, 0.563, 8.966], [0.696, 3.241, 12.145], [9.079, 10.456, 9.615], [4.219, 6.012, 6.884], [7.773, 5.666, 7.978], [6.551, 6.678, 5.959], [10.247, 2.608, 10.974], [5.046, 3.651, 11.16], [10.12, 3.789, 9.859], [0.819, 9.331, 6.791], [3.598, 2.068, 12.762], [2.749, 7.837, 8.306], [1.814, 3.294, 6.226], [8.315, 8.097, 9.056], [3.561, 9.521, 13.738], [2.421, 7.933, 11.981], [7.922, 5.539, 15.731], [2.873, 2.958, 13.885], [6.019, 4.172, 6.614], [0.948, 5.666, 8.564], [7.96, 9.375, 9.989], [6.486, 9.943, 9.626], [9.992, 1.498, 7.713], [10.405, 8.23, 12.362], [1.41, 1.772, 5.815], [4.021, 4.468, 10.069], [2.364, 9.515, 6.34], [7.235, 5.285, 6.469], [4.415, 5.946, 10.437], [2.517, 4.113, 10.577], [0.724, 7.787, 9.918], [5.005, 2.142, 11.872], [8.557, 5.655, 14.166], [4.112, 3.984, 8.531], [5.928, 7.349, 8.479], [10.37, 1.303, 6.131], [7.334, 6.201, 10.522], [8.854, 2.225, 11.63], [1.483, 3.366, 7.823], [6.296, 2.022, 12.816], [4.504, 9.134, 11.147], [6.67, 3.149, 15.442], [2.606, 4.508, 13.246], [8.346, 4.826, 5.352], [1.57, 4.077, 19.244], [3.341, 5.402, 21.837], [10.34, 0.151, 21.834], [8.649, 1.553, 20.016], [6.84, 7.929, 21.647], [3.282, 6.515, 18.0], [3.947, 3.374, 15.03], [3.218, 8.085, 19.444], [5.02, 6.865, 19.982], [1.572, 1.572, 19.959], [1.67, 4.822, 16.391], [10.341, 3.928, 23.223], [2.851, 9.362, 17.372], [8.589, 2.634, 23.594], [10.397, 6.577, 18.054], [1.59, 1.265, 22.117], [0.828, 10.472, 15.689], [5.09, 7.887, 23.602], [3.341, 3.926, 23.219], [6.841, 9.696, 18.133], [5.092, 1.264, 22.117], [8.582, 9.242, 19.871], [1.579, 6.791, 19.973], [7.09, 1.742, 18.105], [3.339, 2.675, 21.633], [8.635, 0.191, 18.406], [5.042, 1.571, 19.799], [1.594, 5.074, 23.653], [3.34, 0.148, 21.831], [8.59, 6.52, 22.134], [1.59, 2.634, 23.587], [10.239, 9.431, 18.004], [0.145, 3.676, 15.617], [8.591, 10.331, 23.651], [10.341, 5.404, 21.841], [6.782, 8.23, 19.549], [10.34, 9.184, 23.229], [1.417, 0.157, 18.181], [4.831, 9.315, 19.468], [5.091, 2.633, 23.589], [10.333, 2.679, 21.636], [8.626, 5.578, 18.278], [5.091, 5.073, 23.652], [10.344, 8.076, 19.546], [10.332, 7.931, 21.648], [8.588, 7.888, 23.609], [8.307, 0.402, 16.291], [6.839, 2.677, 21.634], [5.19, 4.174, 19.895], [8.59, 1.267, 22.119], [6.857, 3.019, 19.6], [5.093, 6.516, 22.13], [6.842, 3.926, 23.222], [1.618, 9.334, 19.715], [2.072, 7.486, 15.194], [9.803, 3.985, 17.469], [2.424, 9.313, 15.376], [3.341, 9.182, 23.226], [6.843, 5.402, 21.839], [1.592, 10.329, 23.648], [10.328, 2.898, 19.42], [5.09, 10.329, 23.648], [1.588, 7.888, 23.601], [8.592, 5.075, 23.655], [5.094, 5.551, 18.384], [3.278, 2.862, 19.492], [6.841, 9.182, 23.228], [6.857, 6.775, 18.156], [1.591, 6.517, 22.131], [6.842, 0.149, 21.834], [3.338, 7.927, 21.645], [8.645, 6.756, 19.972], [5.115, 0.98, 16.623], [7.988, 2.715, 13.149], [4.044, 3.818, 17.807], [8.332, 7.138, 13.547], [3.278, 5.783, 15.173], [5.929, 5.8, 11.942], [1.576, 2.504, 14.713], [10.328, 1.494, 18.0], [10.052, 5.109, 14.409], [5.306, 5.509, 16.137], [6.899, 1.543, 16.259], [2.829, 1.64, 17.81], [8.604, 4.125, 19.711], [5.338, 0.279, 18.419], [1.551, 5.613, 18.135], [3.937, 2.445, 16.582], [9.251, 2.276, 14.568], [8.943, 9.768, 13.853], [9.653, 0.44, 15.013], [4.665, 7.187, 13.135]]}, "structure_after_r2SCAN": {"cell_angstrom": [10.5, 10.5, 29.0], "elements": "O Si Si Si O O O Si O O O Si Si O Si O Si Si Si O Si O O Si O O O Si Si O O O O O Si O O Si O O Si O O O O Si O O Si O O O O Si O Si O O O Si Si O O Si O O O O O O O O O O O O O O O Hf O O O Hf O O O Hf O O Hf O Hf O O O O Hf O O O Hf O O Hf O O Hf Hf Hf O O O Hf O Hf O O O O O Hf Hf Hf Hf O O O Hf Hf O O Hf O O O Hf Hf Hf O Hf O O O O Ga O O Sm Sm O O O O Ga O O Ga Ga Ga O O Ga O", "tags": "00111100000110111001000110100110001110100111110011010100111110001101111012212111111212121221211121122221122121122121221212122111122212221121222111111111111111111111", "positions_angstrom": [[3.377, 3.662, 6.023], [4.443, 4.417, 7.007], [7.36, 6.81, 9.023], [3.724, 8.631, 12.44], [7.588, 4.693, 13.128], [0.817, 5.966, 11.667], [4.053, 10.207, 8.471], [3.452, 9.07, 7.468], [10.32, 10.194, 5.836], [0.429, 7.787, 7.119], [9.6, 4.135, 7.334], [1.542, 4.563, 11.736], [4.914, 10.218, 9.897], [0.727, 4.237, 5.379], [6.474, 4.709, 15.893], [4.766, 1.192, 10.558], [0.898, 7.565, 11.403], [1.226, 7.245, 8.468], [0.24, 4.218, 8.453], [6.622, 4.482, 17.527], [5.361, 7.169, 6.951], [0.87, 9.965, 8.291], [9.397, 2.346, 5.345], [8.78, 8.617, 12.744], [0.525, 1.422, 10.208], [4.699, 8.564, 6.564], [7.836, 8.978, 11.485], [9.644, 3.925, 5.747], [10.428, 0.563, 8.966], [0.606, 3.301, 12.111], [9.079, 10.468, 9.618], [4.219, 6.012, 6.884], [7.773, 5.666, 7.978], [6.551, 6.678, 5.959], [10.182, 2.615, 10.943], [4.967, 3.711, 11.128], [10.084, 3.809, 9.846], [0.819, 9.331, 6.791], [3.504, 2.119, 12.635], [2.749, 7.837, 8.306], [1.814, 3.294, 6.226], [8.303, 8.132, 8.997], [3.477, 9.733, 13.621], [2.285, 8.154, 11.892], [7.796, 5.647, 15.572], [2.833, 3.085, 13.721], [6.019, 4.172, 6.614], [0.948, 5.666, 8.564], [7.922, 9.412, 9.911], [6.471, 10.007, 9.531], [9.992, 1.498, 7.713], [10.265, 8.261, 12.274], [1.41, 1.772, 5.815], [3.937, 4.498, 10.038], [2.364, 9.515, 6.34], [7.235, 5.285, 6.469], [4.264, 5.996, 10.404], [2.417, 4.115, 10.475], [0.642, 7.842, 9.853], [4.937, 2.194, 11.8], [8.466, 5.739, 14.026], [4.112, 3.984, 8.531], [5.928, 7.349, 8.479], [10.37, 1.303, 6.131], [7.344, 6.242, 10.5], [8.774, 2.244, 11.563], [1.483, 3.366, 7.823], [6.211, 2.05, 12.768], [4.514, 9.177, 11.107], [6.601, 3.276, 15.204], [2.527, 4.601, 13.072], [8.346, 4.826, 5.352], [1.317, 4.283, 18.979], [3.065, 5.619, 21.521], [10.064, 0.368, 21.518], [8.368, 1.762, 19.695], [6.564, 8.146, 21.331], [3.071, 6.72, 17.661], [3.952, 3.562, 14.784], [2.973, 8.32, 19.112], [4.751, 7.066, 19.668], [1.285, 1.768, 19.661], [1.481, 4.994, 16.177], [10.065, 4.145, 22.907], [2.676, 9.554, 17.239], [8.313, 2.851, 23.278], [10.142, 6.778, 17.751], [1.314, 1.481, 21.8], [0.671, 10.68, 15.558], [4.814, 8.103, 23.286], [3.065, 4.143, 22.903], [6.557, 9.856, 17.813], [4.816, 1.48, 21.801], [8.302, 9.447, 19.57], [1.339, 6.985, 19.632], [6.755, 1.884, 17.809], [3.063, 2.892, 21.317], [8.346, 0.381, 18.11], [4.756, 1.762, 19.51], [1.318, 5.291, 23.337], [3.064, 0.365, 21.515], [8.314, 6.737, 21.818], [1.314, 2.851, 23.271], [9.965, 9.637, 17.724], [0.038, 3.771, 15.465], [8.315, 10.548, 23.334], [10.065, 5.621, 21.525], [6.517, 8.409, 19.237], [10.064, 9.4, 22.913], [1.138, 0.368, 17.939], [4.605, 9.521, 19.242], [4.815, 2.85, 23.273], [10.057, 2.896, 21.32], [8.386, 5.768, 17.983], [4.815, 5.29, 23.336], [10.073, 8.28, 19.235], [10.056, 8.147, 21.332], [8.312, 8.104, 23.293], [8.032, 0.556, 16.008], [6.563, 2.894, 21.318], [4.928, 4.376, 19.611], [8.314, 1.484, 21.803], [6.593, 3.207, 19.286], [4.817, 6.732, 21.814], [6.566, 4.143, 22.906], [1.331, 9.522, 19.455], [1.833, 7.796, 15.038], [9.602, 4.168, 17.237], [2.297, 9.578, 15.228], [3.065, 9.399, 22.91], [6.567, 5.619, 21.523], [1.316, 10.546, 23.332], [10.055, 3.111, 19.118], [4.814, 10.546, 23.332], [1.312, 8.104, 23.285], [8.316, 5.292, 23.338], [4.857, 5.735, 18.087], [3.014, 3.074, 19.195], [6.565, 9.398, 22.912], [6.607, 6.944, 17.86], [1.315, 6.733, 21.815], [6.566, 0.366, 21.518], [3.062, 8.144, 21.329], [8.38, 6.966, 19.663], [4.792, 1.111, 16.322], [7.882, 2.804, 13.04], [3.807, 3.995, 17.514], [8.175, 7.222, 13.445], [3.131, 6.06, 14.904], [5.838, 5.947, 11.926], [1.61, 2.623, 14.665], [10.052, 1.696, 17.687], [9.96, 5.212, 14.253], [5.186, 5.674, 15.85], [6.571, 1.626, 15.956], [2.542, 1.84, 17.539], [8.343, 4.329, 19.431], [5.066, 0.462, 18.14], [1.319, 5.836, 17.876], [3.632, 2.62, 16.297], [9.206, 2.401, 14.402], [8.845, 9.846, 13.734], [9.488, 0.576, 14.86], [4.422, 7.322, 13.14]]}, "notes_on_the_results": {"known_limit": "Where our DFT code holds a lanthanide's 4f shell in the core, it uses pslibrary's PAW files with an added f projector. That projector was set by agreement with VASP, so a repeat in VASP isn't wholly independent. "}, "run_times": ["melt and quench of 2 cells with the learned potential PET-MAD, 64 runs (164 atoms): 2,119 to 5,181 s each on 4 vCPUs (AMD EPYC, Intel Xeon).", "r²SCAN relaxation in our DFT code, 128 runs (164 atoms): 123 to 855 s each on 16 vCPUs (AMD EPYC, Intel Xeon).", "HSE06 single point in our DFT code, 4 runs (164 atoms): 440 to 937 s each on 16 vCPUs (AMD EPYC, Intel Xeon)."]}